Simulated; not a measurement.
{"formula": "Pb2ZnPuO8", "space_group": "C2/m", "property": "band gap", "method": {"name": "HSE06, without phonons or spin–orbit coupling", "program": "dft", "known_error": "We have no test on such magnets, and in our tests on four magnetic dioxides of actinides HSE06 missed the measured gap by 0.3 eV on average."}, "notes": ["Whether the gap is direct is judged in the zone of the magnetic cell, which is twice as large as the crystal's primitive cell and folds its bands.", "Spin–orbit coupling, which is left out, splits a partly filled f shell, and may change this gap markedly.", "The remaining notes are on the crystal's structure and ground state.", "A partly filled 5f shell has several states in r²SCAN, and a calculation can end in one that is up to 0.1 eV per atom above the lowest, with another gap and another ranking of the magnetic orders.", "r²SCAN puts the filled 5f levels of plutonium too high and the empty ones too low, so the real gap may be much wider than r²SCAN's, as it was by 1.5 to 2 eV in our tests of three dioxides.", "r²SCAN can choose the wrong magnetic order, or give one to a crystal that really has none."], "caution": "The crystal's structure or ground state is in some doubt; see the notes after the results.", "values": {"band_gap_eV": 2.26, "gap_type": "indirect", "least_direct_gap_eV": 2.45, "band_gap_with_spin_orbit_eV": null}, "structure": {"cell": {"a": 7.356, "b": 7.102, "c": 6.462, "beta": 94.66}, "sites": [["Pb", "4i", 0.4636, 0, 0.2398], ["Zn", "2a", 0, 0, 0], ["Pu", "2c", 0, 0, 0.5], ["O", "4g", 0, 0.2994, 0], ["O", "4h", 0, 0.3097, 0.5], ["O", "4i", 0.1737, 0, 0.2453], ["O", "4i", 0.1903, 0, 0.7053]], "relaxed_in": "r²SCAN", "starting_structure": "a calculated one from the Alexandria database"}, "ground_state": {"method": "r²SCAN", "program": "dft", "energy_above_hull_meV_per_atom": 72, "band_gap_eV": 1.03, "band_gap_with_spin_orbit_eV": 0.96, "magnetic_order": "antiferromagnetic"}, "notes_on_the_results": {"notes": ["HSE06 with spin–orbit coupling isn't set up here for magnets. The change that the coupling makes in r²SCAN would leave a gap of 2.19 eV, but what it does to this partly filled shell there needn't hold in HSE06.", "The remaining notes are on the crystal's structure and ground state.", "The ground state's moments on plutonium are the spins alone, without the orbital moments that spin–orbit coupling brings. The real moments on plutonium, and their order, may be quite different, or they may vanish."]}, "run_times": {"this_property": ["HSE06 single point with band energies, 2 runs (24 atoms, 24 k-points, bands at 6 k-points, spin-polarised): 11 min each on 16 vCPUs (Intel Xeon).", "PBEsol+U single point, 2 runs (24 atoms, 8 k-points, spin-polarised): 23 to 39 s each on 4 vCPUs (Intel Xeon).", "PBEsol+U search for the lowest filling of the orbitals (24 atoms, 8 k-points, spin-polarised, light settings): 97 s on 4 vCPUs (Intel Xeon).", "Together these used 6.1 vCPU-hours."]}}